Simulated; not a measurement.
{"formula": "DyTaO4", "space_group": "P2/c", "property": "surface energy and band edges", "of": {"face": "(0 1 0)", "termination": "2 O, with Dy at 0.83 Å beneath it as cut"}, "method": {"name": "r²SCAN on a slab, with HSE06 for the band edges that are marked so", "program": "our DFT code", "known_error": "In our tests on ten faces, ionisation energies were on average 0.4 eV off in HSE06 and 0.8 in r²SCAN, and up to 1.1 and 1.7 too low (MgO), and seven faces' affinities 0.3 and 0.4 eV off on average, and up to 0.9 and 1.2; the surface energy is untested."}, "notes": ["The cut breaks 14.9 Dy–O (2.35 Å) bonds per nm², for the two new faces together.", "The band edges leave out the 4f levels of Dy, which may really lie in the gap and set the ionisation energy or the affinity.", "The slab is bare and stoichiometric. A learned potential (PET-OMat) chose its cut and starting positions, from which r²SCAN relaxed it, with its middle held. A reconstruction may have been missed.", "The values leave out spin–orbit coupling.", "The remaining notes are on the crystal's structure and ground state.", "Dy is calculated as trivalent, with its 4f electrons held in the core, so their moment and levels are left out. Its PAW file is pslibrary's, regenerated with an added f projector that was set by agreement with VASP.", "The gap in r²SCAN is usually too narrow, but the 4f levels that are left out, above all Pr's and Tb's, can really lie inside a wide gap, and make the real one narrower still.", "The ground state's values with spin–orbit coupling are our DFT code's without it, plus the changes that VASP finds in r²SCAN, since our DFT code can't add it with our PAW files that hold 4f electrons in the core."], "values": {"surface_energy_J_per_m2": 0.86, "ionisation_energy_eV": 7.91, "electron_affinity_eV": 3.34, "ionisation_energy_hse06_eV": 8.68, "electron_affinity_hse06_eV": 3.0, "gap_at_face_eV": 4.57, "tensile_surface_stress_averaged_over_directions_N_per_m": 1.4, "outer_atoms_move_out_from_slab_middle_A": {"O": 0.0}}, "structure": {"cell": {"a": 5.111, "b": 5.439, "c": 5.303, "beta": 96.5}, "sites": [["Dy", "2e", 0, 0.2351, 0.25], ["Ta", "2f", 0.5, 0.6958, 0.25], ["O", "4g", 0.2512, 0.0822, 0.599], ["O", "4g", 0.2673, 0.438, 0.9904]], "relaxed_in": "r²SCAN", "starting_structure": "a calculated one from the Materials Project", "slab": {"atoms": 36, "thickness_A": 16.3, "surface_cell": {"a": 5.11, "b": 5.3, "gamma": 96.5}}}, "ground_state": {"method": "r²SCAN", "program": "our DFT code", "energy_above_hull_meV_per_atom": 0, "magnetic_order_without_4f_moments": "none"}, "run_times": {"this_property": ["The learned potential PET-OMat, first guess at the structure, which DFT may not use (12 atoms): 8 s on 4 vCPUs (AMD EPYC).", "The learned potential PET-OMat, screening and relaxations of candidate slabs, 3 runs (at most 128 atoms): from 59 s (1 face) to 7.3 min (12 faces) on 16 vCPUs, summing to 9.7 min.", "Our DFT code, r²SCAN relaxation in a fixed cell, 6 runs (cell with vacuum): from 25 s (24 atoms, 12 k-points, 6 steps) to 81 s (36 atoms, 12 k-points, 7 steps) on 16 vCPUs (Intel Xeon), summing to 4.5 min.", "Our DFT code, r²SCAN single point, 9 runs: from 11 s (12 atoms, 80 k-points) to 32 s (24 atoms, 16 k-points, cell with vacuum) on 4 vCPUs (Intel Xeon), summing to 3.0 min.", "Our DFT code, r²SCAN single point, 3 runs (cell with vacuum): from 16 s (72 atoms, 9 k-points) to 30 s (36 atoms, 16 k-points) on 16 vCPUs, summing to 70 s.", "Our DFT code, r²SCAN single point with band energies, 3 runs (cell with vacuum): from 37 s (36 atoms, 16 k-points, bands at 38 k-points) to 44 s (72 atoms, 9 k-points, bands at 20 k-points) on 16 vCPUs (Intel Xeon), summing to 2.1 min.", "Our DFT code, r²SCAN single point with band energies, 2 runs (12 atoms, bands at 1 k-point): 8 s (40 k-points) and 9 s (54 k-points) on 4 vCPUs (Intel Xeon).", "Our DFT code, HSE06 single point with band energies (12 atoms, 40 k-points, bands at 4 k-points): 92 s on 16 vCPUs (Intel Xeon).", "Our DFT code, HSE06 single point, 3 runs (cell with vacuum): from 2.6 min (24 atoms, 9 k-points) to 12 min (48 atoms, 4 k-points) on 16 vCPUs, summing to 21 min.", "Together these used 11 vCPU-hours.", "These runs were for 3 cuts of its faces together."]}}